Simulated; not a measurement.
{"formula": "MoO3", "space_group": "Pna2_1", "property": "lattice thermal conductivity", "of": {"temperature_K": 600}, "method": {"name": "the phonons' Boltzmann equation with three-phonon, four-phonon and isotope scattering, and wave-like tunnelling between branches, on forces from r²SCAN", "program": "The DFT code, phono3py 4.13 and FourPhonon 1.3, with our own scripts for the force constants", "known_error": "In our test of r²SCAN near 300 K on 7 crystals with such strongly damped phonons, it was typically a factor of 1.4 from the measured value, and mostly too low."}, "notes": ["The conductivity is a mean over directions, for the perfect lattice as it is at 0 K, whether or not that survives to this temperature.", "The force constants were fitted to the forces in 86 randomly displaced supercells, with Born charges found by perturbation theory with r²SCAN.", "The strongest bonds set the cubic forces' share, which says little of a loosely held atom.", "The carriers' medians are weighted by the heat that each mode carries, and that of the free path needn't be the product of the other two. These medians follow whichever modes still carry the heat, so more scattering can raise them.", "The carriers' speed along a direction is only its part that way, and the figures that name no direction are of the mean.", "Branches are counted from the lowest at each wavevector.", "The phonons' mesh has 441 wavevectors, and a listed mode's share of the heat is that of all its equivalent wavevectors together. The modes nearest Γ also stand for the longer waves that the mesh misses, so their shares, and those of the lowest frequencies, depend on the mesh. The four-phonon rates are sampled at random, so the lifetime and share of a mode that is scattered mostly that way can be far off.", "Tunnelling between branches is in the conductivity, and is left out of the shares of the heat and of the medians.", "The grains' walls are taken to scatter every phonon. The values by axis within one grain have the bulk crystal's tunnelling.", "An element's sites are numbered in the order in which the structure lists them.", "Wavevectors q are in the reciprocal axes of the conventional cell.", "The remaining notes are on the crystal's structure and ground state.", "The gap in r²SCAN is typically 20 to 30% too narrow, by our tests."], "caution": "Some of these results are doubtful; see the notes after them.", "structure": {"cell": {"a": 5.587, "b": 5.423, "c": 7.163}, "sites": [["Mo", "4a", 0.0834, 0.006, 0], ["O", "4a", 0.0083, 0.9309, 0.2479], ["O", "4a", 0.1987, 0.2867, 0.4594], ["O", "4a", 0.2488, 0.271, 0.0362]], "relaxed_in": "r²SCAN", "starting_structure": "a calculated one from the Materials Project"}, "values": {"conductivity_W_per_m_K": 3.0, "conductivity_by_axis_W_per_m_K": {"a": 2.4, "b": 2.0, "c": 4.5}, "isotopically_pure_conductivity_W_per_m_K": 3.0, "conductivity_in_100_nm_grains_W_per_m_K": 2.8, "conductivity_by_axis_within_one_100_nm_grain_W_per_m_K": {"a": 2.3, "b": 1.9, "c": 4.2}, "frequency_below_which_heat_is_carried_in_100_nm_grains_cm-1": {"50%": 131, "90%": 705}, "percent_of_heat_by_the_lowest_three_branches_in_100_nm_grains": 39, "lattice_thermal_diffusivity_mm2_per_s": 1.1, "isochoric_heat_capacity_MJ_per_m3_K": 2.75, "heat_carriers": {"median_free_path_nm": 2.1, "median_speed_km_per_s": 2.9, "median_lifetime_ps": 0.71, "percent_of_heat_capacity_that_carries_half_the_heat": 7.0}, "heat_carriers_along_the_best_direction": {"median_speed_km_per_s": 3.0, "median_lifetime_ps": 0.57, "percent_of_heat_capacity_that_carries_half_the_heat": 3.2}, "heat_carriers_along_the_worst_direction": {"median_speed_km_per_s": 1.9, "median_lifetime_ps": 1.0, "percent_of_heat_capacity_that_carries_half_the_heat": 2.2}, "frequency_below_which_heat_is_carried_cm-1": {"50%": 116, "90%": 694}, "percent_of_heat_by_frequency_cm-1": {"0 to 100": 44, "100 to 200": 19, "200 to 300": 7, "300 to 400": 7, "400 to 500": 2, "500 to 600": 3, "600 to 700": 8, "700 to 800": 3, "800 to 900": 5, "over 900": 1}, "percent_of_heat_by_branch": {"1": 13, "2": 17, "3": 12, "4": 5, "5": 2, "6": 2, "7 to 48": 48}, "modes_that_carry_the_most_heat": [{"branch": 2, "at": "q = (0, 0, 1/7)", "equivalent_wavevectors": 2, "frequency_cm-1": 25, "speed_km_per_s": 3.6, "lifetime_ps": 44, "percent_of_heat": 3.8}, {"branch": 1, "at": "q = (1/7, 1/9, 1/7)", "equivalent_wavevectors": 8, "frequency_cm-1": 37, "speed_km_per_s": 3.0, "lifetime_ps": 5.6, "percent_of_heat": 1.2}, {"branch": 3, "at": "q = (0, 1/9, 1/7)", "equivalent_wavevectors": 4, "frequency_cm-1": 51, "speed_km_per_s": 5.1, "lifetime_ps": 3.5, "percent_of_heat": 1.1}, {"branch": 3, "at": "q = (0, 0, 1/7)", "equivalent_wavevectors": 2, "frequency_cm-1": 42, "speed_km_per_s": 5.8, "lifetime_ps": 4.7, "percent_of_heat": 1.0}, {"branch": 3, "at": "q = (1/7, 1/9, 1/7)", "equivalent_wavevectors": 8, "frequency_cm-1": 60, "speed_km_per_s": 4.5, "lifetime_ps": 2.1, "percent_of_heat": 1.0}, {"branch": 1, "at": "q = (1/7, 1/9, 0)", "equivalent_wavevectors": 4, "frequency_cm-1": 28, "speed_km_per_s": 2.6, "lifetime_ps": 9.9, "percent_of_heat": 0.9}, {"branch": 2, "at": "q = (1/7, 1/9, 0)", "equivalent_wavevectors": 4, "frequency_cm-1": 36, "speed_km_per_s": 3.1, "lifetime_ps": 6.3, "percent_of_heat": 0.9}, {"branch": 2, "at": "q = (0, 1/9, 0)", "equivalent_wavevectors": 2, "frequency_cm-1": 23, "speed_km_per_s": 3.5, "lifetime_ps": 10, "percent_of_heat": 0.8}], "heat_capacity_weighted_anharmonic_linewidth_percent_of_frequency": 4.9, "cubic_forces_at_classical_thermal_displacements_percent_of_harmonic": 19, "four_phonon_percent_of_heat_carrying_phonons_scattering": 19, "tunnelling_percent_of_conductivity": 27}, "ground_state": {"method": "r²SCAN", "program": "dft", "energy_above_hull_meV_per_atom": 0, "magnetic_order": "none"}, "notes_on_the_results": {"notes": ["The conductivity would be 21% higher without four-phonon scattering, and 3% lower in the relaxation-time approximation.", "Our own correction for the longest sound waves, which phono3py's mesh samples poorly, gives 5% of the conductivity.", "Tunnelling isn't calculated again for the mean values without four-phonon scattering, with one isotope of each element and in grains, but is held at 0.80 W/(m K).", "By the fitted force constants, the lowest optical mode at Γ is 61 cm⁻¹, with 89% of its kinetic energy on O (48% on O2 and 36% on O3) and 11% on Mo; and the lowest mode of the waves that double the cell, at q = (0, 0, 1/2), is 55 cm⁻¹, with 68% of its kinetic energy on O (41% on O2 and 22% on O3) and 32% on Mo.", "At 600 K its phonons are strongly damped. Heat then also shifts their frequencies, which is left out, and can change the value by a third or more.", "A separate calculation of its harmonic spectrum, by frozen waves, found no imaginary mode at its own wavevectors.", "The remaining notes are on the crystal's structure and ground state.", "The crystal's relaxation began in space group Pc with 16 atoms in the primitive cell, and ended within 0.03 Å of the higher symmetry of space group Pna2_1."]}, "run_times": {"this_property": ["Drawing of randomly displaced supercells: 2 s on 4 vCPUs (AMD EPYC).", "r²SCAN single point, 60 runs: from 8 s (80 atoms, 4 k-points) to 20 s (80 atoms, 6 k-points) on 16 vCPUs (AMD EPYC), summing to 13 min.", "r²SCAN single point, 30 runs: from 18 s (64 atoms, 4 k-points) to 29 s (48 atoms, 2×2×2 k-mesh) on 4 vCPUs (AMD EPYC), summing to 11 min.", "r²SCAN DFPT permittivity and Born charges with their ground state (16 atoms, 72 k-points, further k-points of its own for the field's response): 19 s on 16 vCPUs (AMD EPYC).", "phono3py and FourPhonon, phonon Boltzmann transport with three-phonon scattering and randomly sampled four-phonon processes, after a fit of force constants to given forces (16 atoms, 441 three-phonon q-points): 3.7 min on 16 vCPUs (AMD EPYC).", "Together these used 5.3 vCPU-hours."]}}